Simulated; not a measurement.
{"formula": "TiNi2ZnAl4", "space_group": "I4/mmm", "property": "electric field gradients and quadrupole couplings", "method": {"name": "r²SCAN", "program": "our DFT code", "known_error": "In our tests on 74 crystals, 83 quadrupole couplings of various elements lay typically 10% from the measured ones, and within 25% four times in five, though small ones can be far off."}, "notes": ["The gradients are for atoms at rest. Vzz is the tensor's principal value of largest size. A coupling is the size of eQVzz/h, for the isotope's tabulated quadrupole moment Q (Stone, IAEA, INDC(NDS)-0833, 2021).", "The gradient at Ni is less sure than the known error says. In our repeats of gradients over 0.3 × 10²¹ V/m² that passed our other checks, our DFT code's and VASP's sizes differed by over a quarter at 17 of 48 sites of Ni and 12 of 44 of Ir, against 4% of all others."], "caution": "Some of these results are doubtful; see the notes after them.", "values": {"sites": {"Ti": {"Vzz_1e21_V_per_m2": -1.23, "asymmetry": 0.0, "isotope": "49Ti", "quadrupole_coupling_size_MHz": 7.37, "highest_NQR_line_MHz": 1.58}, "Ni": {"Vzz_1e21_V_per_m2": -1.62, "asymmetry": 0.0, "isotope": "61Ni", "quadrupole_coupling_size_MHz": 6.35, "highest_NQR_line_MHz": 3.17}, "Zn": {"Vzz_1e21_V_per_m2": 4.77, "asymmetry": 0.0, "isotope": "67Zn", "quadrupole_coupling_size_MHz": 14.1, "highest_NQR_line_MHz": 4.22}, "Al": {"Vzz_1e21_V_per_m2": 1.94, "asymmetry": 0.48, "Vzz_axis": "at right angles to c", "isotope": "27Al", "quadrupole_coupling_size_MHz": 6.87, "highest_NQR_line_MHz": 1.98}}}, "structure": {"cell": {"a": 3.912, "c": 14.135}, "sites": [["Ti", "2a", 0, 0, 0], ["Ni", "4e", 0, 0, 0.2395], ["Zn", "2b", 0, 0, 0.5], ["Al", "8g", 0, 0.5, 0.1413]], "relaxed_in": "r²SCAN", "starting_structure": "a calculated one, made by putting other elements into a structure from the Materials Project or the Crystallography Open Database and relaxing it with the learned potential PET-OMat"}, "ground_state": {"method": "r²SCAN", "program": "our DFT code", "energy_above_hull_meV_per_atom": 31, "magnetic_order": "none"}, "notes_on_the_results": {"notes": ["By Löwdin's projections, Al's p orbital along the axis of Vzz holds 0.77 electrons, and the two across it 0.88 each on average. These counts move charge from anions to cations, so they compare only between sites with like neighbours, and to about 0.03 electron. In our tests an imbalance of under 0.2 electron followed the gradient poorly.", "At Ti, Ni and Zn, a coarser mesh of k-points may change the gradient by up to a quarter, or by 0.04 × 10²¹ V/m² where it is small."]}, "run_times": {"this_property": ["Our DFT code, r²SCAN single point with electric field gradients (8 atoms, 3,888 k-points): 13 s on 16 vCPUs (Intel Xeon).", "Our DFT code, r²SCAN single point with electric field gradients (8 atoms, 1,728 k-points): 13 s on 4 vCPUs (AMD EPYC).", "Our DFT code, r²SCAN single point (8 atoms, 800 k-points): 10 s on 4 vCPUs (AMD EPYC).", "Together these used 5.0 vCPU-minutes."]}}